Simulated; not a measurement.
{"formula": "Sc4GaTeSe2", "space_group": "P2/m", "property": "plasma frequency and Fermi velocity", "method": {"name": "r²SCAN", "program": "The DFT code and BoltzTraP2 26.3.1", "known_error": "In our tests on 28 metals, its plasma frequencies missed the measured ones by 13% in the median and were mostly too high, most of all in the magnets Fe and FeSn, at 1.7 and 2.6 times the measured."}, "notes": ["BoltzTraP2 interpolated the bands from 2322 irreducible k-points. The sums over the Fermi surface are at 300 K, without spin–orbit coupling. The plasma frequency is Drude's, unscreened. All electrons are taken to have one mean free path λ, which isn't calculated. Correlations that make electrons heavier are left out."], "structure": {"cell": {"a": 6.88, "b": 3.908, "c": 6.91, "beta": 108.95}, "sites": [["Sc", "2m", 0.2562, 0, 0.7759], ["Sc", "2n", 0.2463, 0.5, 0.2348], ["Ga", "1a", 0, 0, 0], ["Te", "1f", 0, 0.5, 0.5], ["Se", "1e", 0.5, 0.5, 0], ["Se", "1g", 0.5, 0, 0.5]], "relaxed_in": "r²SCAN", "starting_structure": "a calculated one from the Alexandria database"}, "values": {"plasma_frequency_eV": 3.36, "rms_fermi_velocity_1e5_m_per_s": 4.73, "resistivity_times_mean_free_path_1e-16_ohm_m2": 21.7, "lowest_plasma_frequency_eV": 2.85, "highest_plasma_frequency_eV": 3.73, "resistivity_times_mean_free_path_along_best_axis_1e-16_ohm_m2": 16.9, "resistivity_times_mean_free_path_along_worst_axis_1e-16_ohm_m2": 27.9}, "ground_state": {"method": "r²SCAN", "program": "dft", "energy_above_hull_meV_per_atom": 66, "magnetic_order": "none"}, "notes_on_the_results": {"notes": ["The plasma frequency is 3.73 eV along b, 3.45 at 14° from [10−1] and 2.85 at 13° from [101], with a root mean square of 3.36. On their own k-mesh, these sums have 0.42 states per eV and atom at the Fermi level.", "The resistivity times λ is 16.9 × 10⁻¹⁶ Ω m² along b, 23.2 at 18° from a and 27.9 at 18° from the normal to the ab plane, with a harmonic mean of 21.7."]}, "run_times": {"this_property": ["r²SCAN single point with band energies, 7 runs (8 atoms, 250 k-points): from 10 s (bands at 126 k-points) to 40 s (bands at 2,322 k-points) on 16 vCPUs (AMD EPYC), summing to 2.1 min.", "BoltzTraP2, band interpolation and Boltzmann transport, 4 runs (8 atoms, 4 bands): from 3 s (126 irreducible k-points) to 26 s (2,322 irreducible k-points) on 4 vCPUs (AMD EPYC), summing to 38 s.", "Together these used 36 vCPU-minutes."]}}